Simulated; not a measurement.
{"formula": "Mn2Ni4GaAl", "space_group": "P4/mmm", "property": "magnetic moments under pressure", "method": {"name": "r²SCAN, from cells of slightly less and more volume with the shape and atoms relaxed, at 0 K", "program": "dft", "known_error": "In our tests of r²SCAN on three strongly magnetic metals, the net moment's fall with pressure was within 12% of the measured one in two of them, but three times too small in YFe₂, and in 29 crystals whose d ln m/d ln V was 1 or more, another meta-GGA found no magnetic order in half, and typically differed by a factor of two in the rest."}, "notes": ["The remaining notes are on the crystal's structure and ground state.", "r²SCAN can give a metal moments that are too large, or that the real one lacks, and can choose the wrong order."], "values": {"log_moment_slope_with_log_volume": 0.45, "hydrostatic_bulk_modulus_GPa": 167}, "structure": {"cell": {"a": 3.927, "c": 6.223}, "sites": [["Mn", "1a", 0, 0, 0], ["Mn", "1d", 0.5, 0.5, 0.5], ["Ni", "4i", 0, 0.5, 0.2485], ["Ga", "1b", 0, 0, 0.5], ["Al", "1c", 0.5, 0.5, 0]], "relaxed_in": "r²SCAN", "starting_structure": "a calculated one from the Open Quantum Materials Database"}, "ground_state": {"method": "r²SCAN", "program": "dft", "energy_above_hull_meV_per_atom": 0, "magnetic_order": "ferromagnetic"}, "notes_on_the_results": {"notes": ["With 2% less and more volume (steps of 0.02 in ln V), and the shape and atoms relaxed, in the same magnetic order, the pressure changes by +3.49 and −3.19 GPa, which is a bulk modulus of 167 GPa. Each 1% of volume changes a by 0.35% and c by 0.30%.", "The integral of the spin density's size, which is 1.34 μB per atom, changes by −0.92% when squeezed and by +0.88% when stretched, so d ln m/d ln V is 0.45. The net moment changes by −0.069 and +0.063 μB per formula unit."]}, "run_times": {"this_property": ["r²SCAN relaxation in a fixed cell, 7 runs (8 atoms, 968 k-points, spin-polarised): from 10 s (3 steps) to 15 s (1 step) on 16 vCPUs (AMD EPYC), summing to 87 s."]}}